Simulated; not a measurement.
{"formula": "Sr3RhAmO6", "space_group": "R-3c", "property": "effective masses", "method": {"name": "r²SCAN without spin–orbit coupling or phonons, as the bare bands' conductivity masses, averaged over each edge's carriers at 300 K", "program": "The DFT code and BoltzTraP2 26.3.1"}, "notes": ["A carrier's mass is the harmonic mean over directions.", "The distance to the next band is the least at one k-point, among the states within 0.1 eV of the edge.", "The moments are held in their order, which a real crystal may have lost at 300 K. Another order, even of nearly the same energy, can halve or double a heavy mass.", "Values are capped at 50 mₑ. A heavier mass is only rough, and the interpolation's noise can make it far too light.", "In reality an actinide's 5f bands are much changed by spin–orbit coupling and by correlation, which are left out, so the figures for any edge that is made of them are only a rough guide.", "Coordinates of k are in the reciprocal axes of the conventional cell.", "The remaining notes are on the crystal's structure and ground state.", "Nearly all the compounds of Am from which the hull is built are copies of like elements' compounds, so a missing competing phase is likelier than usual.", "A partly filled 5f shell has several states in r²SCAN, and a calculation can end in one that is up to 0.1 eV per atom above the lowest, with another gap and another ranking of the magnetic orders. In our tests against measurement, r²SCAN bound trivalent americium too weakly, by about 0.8 eV for each Am atom, and tetravalent by 0.4. So it can make americium divalent where it really isn't.", "The ground state's moments on americium are the spins alone, without the orbital moments that spin–orbit coupling brings. In trivalent americium, the usual kind, the orbital moment cancels the spin, so americium may really have no moment.", "r²SCAN puts the filled 5f levels of americium too high and the empty ones too low, so the real gap may be much wider than r²SCAN's, as it was by 1.5 to 2 eV in our tests of three dioxides.", "The ground state's two gaps alone don't show whether spin–orbit coupling has inverted the bands.", "With spin–orbit coupling a gap in r²SCAN is usually too narrow, unless the bands are inverted, so it needn't be nearer the real one than the gap without.", "r²SCAN can choose the wrong magnetic order, or give one to a crystal that really has none."], "caution": "Some of these results are doubtful; see the notes after them.", "structure": {"cell": {"a": 9.825, "c": 11.49}, "sites": [["Sr", "18e", 0.37, 0, 0.25], ["Rh", "6b", 0, 0, 0], ["Am", "6a", 0, 0, 0.25], ["O", "36f", 0.0239, 0.1824, 0.3924]], "relaxed_in": "r²SCAN", "starting_structure": "a guess, made by putting other elements into another crystal's structure, with its cell estimated from like compounds, by learned potentials and a fit to DFT's volumes"}, "values": {"electron_mass_mₑ": "over 50", "electron_masses_by_direction_mₑ": {"in the ab plane": "over 50", "along c": "over 50"}, "electron_density_of_states_mass_mₑ": 27, "effective_density_of_conduction_states_at_300_K_per_cm3": 3.5e+21, "conduction_bottom_at": "near k = (0, 0, 0.77)", "distance_to_the_next_conduction_band_of_its_spin_eV": 0.86, "hole_mass_mₑ": "over 50", "hole_masses_by_direction_mₑ": {"in the ab plane": "over 50", "along c": 38}, "hole_density_of_states_mass_mₑ": 26, "effective_density_of_valence_states_at_300_K_per_cm3": 3.2e+21, "valence_top_at": "zone-boundary point k = (0.5, 0.5, 0)", "distance_to_the_next_valence_band_of_its_spin_eV": 0.0}, "ground_state": {"method": "r²SCAN", "program": "dft", "energy_above_hull_meV_per_atom": 30, "magnetic_order": "antiferromagnetic"}, "notes_on_the_results": {"notes": ["Spin–orbit coupling, which is left out, takes much of r²SCAN's gap, so the real masses may be far from these, and even several times lighter.", "The conduction band comes within 0.02 eV of its bottom at the zone-boundary point k = (0.5, 0.5, 0) too.", "Electrons, whose edge lies at a point near k = (0, 0, 0.77): 180 mₑ in the ab plane and 59 along c, with a harmonic mean of 110. Their band comes within 0.02 eV of that edge at the zone-boundary point k = (0.5, 0.5, 0), where the gap counts as direct. Their density-of-states mass, with all bands and valleys, is 26.8 mₑ. At the edge's own wavevector, the next band of its spin lies 0.97 eV higher. Among the states within 0.1 eV of the edge, that vertical distance falls to about 0.86 eV.", "Holes, whose edge lies at the zone-boundary point k = (0.5, 0.5, 0): 85 mₑ in the ab plane and 37.6 along c, with a harmonic mean of 60. Their density-of-states mass, with all bands and valleys, is 25.5 mₑ. At the edge's own wavevector, the next band of its spin lies 0.09 eV lower. Among the states within 0.1 eV of the edge, that vertical distance falls to zero.", "The gap of these bands, 0.68 eV, is well under HSE06's, 3.20, so their edges may be other states than the real ones, or have other shapes."], "on_the_method": {"known_error": "We have no test on magnets or on bands as narrow as its electrons' and holes', whose masses depend strongly on the functional, and whose real carriers often hop as small polarons."}}, "run_times": {"this_property": ["r²SCAN single point with band energies, 5 runs (22 atoms, 128 k-points, spin-polarised): from 57 s (bands at 1 k-point) to 5.8 min (bands at 320 k-points) on 16 vCPUs (Intel Xeon), summing to 15 min.", "BoltzTraP2, band interpolation and Boltzmann transport (22 atoms, 10 bands, 42 irreducible k-points): 3 s on 4 vCPUs (AMD EPYC).", "Together these used 3.9 vCPU-hours."]}}